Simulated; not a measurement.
{"formula": "Zr3Ge", "space_group": "P4_2/n", "property": "surface energy and work function", "of": {"face": "(1 1 0)", "termination": "2 Zr, with ZrGe at 0.44 Å beneath it as cut"}, "method": {"name": "r²SCAN on a slab", "program": "dft", "known_error": "In our r²SCAN tests, work functions were 0.2 eV too low on average and up to 0.7 (37 faces of 16 crystals), and five elements' mean surface energies within 21% of measurement; compounds' are untested."}, "notes": ["The surface stress is rough: in our test on one face of a metal, it went from 0.8 to 1.9 N/m with the mesh and the thickness.", "The cut breaks 27.9 Zr–Zr (3.16 to 3.78 Å) and 14.0 Zr–Ge (2.82 to 2.93 Å) bonds per nm², for the two new faces together.", "The slab is bare and stoichiometric. A learned potential (PET-OMat) chose its cut and starting positions, from which r²SCAN relaxed it. A reconstruction may have been missed, and no other thickness was tried."], "structure": {"origin_choice": 2, "cell": {"a": 11.108, "c": 5.475}, "sites": [["Zr", "8g", 0.0342, 0.5701, 0.2425], ["Zr", "8g", 0.1106, 0.2229, 0.0287], ["Zr", "8g", 0.1434, 0.6682, 0.7174], ["Ge", "8g", 0.0454, 0.2083, 0.5371]], "relaxed_in": "r²SCAN", "starting_structure": "a calculated one from the Materials Project", "slab": {"atoms": 64, "thickness_A": 15.7, "surface_cell": {"a": 5.48, "b": 15.71, "gamma": 90.0}}}, "values": {"surface_energy_J_per_m2": 1.71, "work_function_eV": 3.37, "tensile_surface_stress_averaged_over_directions_N_per_m": 0.9, "outer_atoms_move_out_from_slab_middle_A": {"Zr": -0.27}}, "ground_state": {"method": "r²SCAN", "program": "dft", "energy_above_hull_meV_per_atom": 8, "magnetic_order": "none"}, "run_times": {"this_property": ["The learned potential PET-OMat, first guess at the structure, which DFT may not use (32 atoms): 7 s on 4 vCPUs (Intel Xeon).", "The learned potential PET-OMat, screening and relaxations of candidate slabs, 4 runs: from 64 s (at most 112 atoms, 1 face) to 4.2 min (at most 112 atoms, 12 faces) on 16 vCPUs (AMD EPYC), summing to 9.6 min.", "r²SCAN relaxation in a fixed cell, 5 runs (cell with vacuum): from 58 s (32 atoms, 28 k-points, 6 steps) to 3.1 min (64 atoms, 16 k-points, 7 steps) on 16 vCPUs (AMD EPYC), summing to 8.5 min.", "r²SCAN single point, 8 runs: from 35 s (32 atoms, 300 k-points) to 2.0 min (64 atoms, 25 k-points, cell with vacuum) on 16 vCPUs (AMD EPYC), summing to 9.8 min.", "Together these used 7.5 vCPU-hours.", "These runs were for 5 cuts of its faces together."]}}